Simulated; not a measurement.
{"formula": "ZrRuZn2", "space_group": "Pmmn", "property": "relaxed structure and formation energy", "method": {"name": "r²SCAN", "program": "dft", "known_error": "On alloys and other crystals with few anions or none in our tests, it missed measured formation enthalpies by 0.05 eV per atom and volumes by 1.5% on average. Its competing phases and elements may have used any of our builds. Put on one zero, their energies agreed within 0.13 meV per atom in nine of ten, but about one magnetic run in fifty ended in another state."}, "notes": ["A learned potential took the relaxation's first steps, and DFT finished it. No distortion of lower symmetry was looked for, except any that an order of spins or orbitals brings, so the crystal may be unstable against one.", "The hull is built from a list of measured and predicted phases of these elements, in the same method. Most of those were relaxed by a learned potential and then loosely by DFT, which in a few left the potential's cell as it was.", "In our tests the cohesive energies of 22 transition metals missed by 0.4 eV per atom on average, and a compound carries its elements' errors in proportion.", "The states at the Fermi level are averaged over about 0.1 eV.", "The formation energy is relative to ω-Zr (lower in r²SCAN than its usual form), hcp Ru and hcp Zn.", "Our list of phases has no other structure of this formula, so none was compared."], "caution": "Some of these results are doubtful; see the notes after them.", "values": {"formation_energy_eV_per_atom": -0.353, "energy_above_hull_meV_per_atom": 121, "cohesive_energy_eV_per_atom": 4.09, "band_gap_eV": 0.0, "states_at_fermi_level_per_eV_per_atom": 0.54, "unenhanced_sommerfeld_coefficient_mJ_per_K2_per_mol_of_atoms": 1.27, "density_g_per_cm3": 8.62, "volume_Å3_per_atom": 15.57, "magnetic_order": "none", "dimensions_of_bonding": 3, "is_polar": false, "nearest_neighbours_Å": {"Zn–Zn": 2.69, "Ru–Zn": 2.7, "Zr–Ru": 2.75}, "neighbours": {"Zr": "4 Ru at 2.75 Å and 8 Zn (2 at 2.79, 4 at 2.87 and 2 at 2.91 Å) [anticuboctahedron]", "Ru": "8 Zn (2 at 2.70, 4 at 2.82 and 2 at 2.95 Å) and 4 Zr at 2.75 Å [anticuboctahedron]", "Zn": "4 Zn (1 at 2.69, 2 at 2.71 and 1 at 2.80 Å), 4 Ru (1 at 2.70, 2 at 2.82 and 1 at 2.95 Å) and 4 Zr (1 at 2.79, 2 at 2.87 and 1 at 2.91 Å) [anticuboctahedron]"}, "shortest_distances_of_other_pairs_Å": {"Zr–Zr": 3.81, "Ru–Ru": 3.97}, "lowest_mixture_of_other_formulas": [{"formula": "ZrRuZn4", "space_group": "F-43m", "share_of_atoms": 0.75, "formation_energy_eV_per_atom": -0.392, "structure_is_from": "Alexandria"}, {"formula": "ZrRu", "space_group": "Pm-3m", "share_of_atoms": 0.25, "formation_energy_eV_per_atom": -0.72, "structure_is_from": "the Materials Project"}], "energy_above_that_mixture_meV_per_atom": 121}, "structure": {"origin_choice": 2, "cell": {"a": 4.576, "b": 5.487, "c": 4.96}, "sites": [["Zr", "2a", 0.25, 0.25, 0.1325], ["Ru", "2b", 0.25, 0.75, 0.1755], ["Zn", "4e", 0.25, 0.505, 0.6466]], "relaxed_in": "r²SCAN", "before_relaxation": {"source": "a calculated one from the Alexandria database", "space_group": "Pmmn", "origin_choice": 2, "cell": {"a": 4.627, "b": 5.548, "c": 4.993}, "sites": [["Zr", "2a", 0.25, 0.25, 0.133], ["Ru", "2b", 0.25, 0.75, 0.1723], ["Zn", "4e", 0.25, 0.5055, 0.647]]}}, "notes_on_the_results": {"notes": ["In a separate calculation of its elastic constants at 0 K, a strain lowered the structure's energy, so it came out mechanically unstable. These values are for it undistorted.", "No lower state came from starting with parallel or opposed spins."]}, "run_times": {"relaxation_and_ground_state": ["The learned potential PET-MAD, first guess at the structure, which DFT may not use (8 atoms): 13 s on 4 vCPUs (AMD EPYC).", "r²SCAN single point, 7 runs (8 atoms): from 12 s (256 k-points, light settings) to 45 s (256 k-points, spin-polarised, light settings) on 4 vCPUs (Intel Xeon), summing to 2.7 min.", "r²SCAN single point, 4 runs (16 atoms, 128 k-points, spin-polarised, light settings): 9 to 18 s each on 16 vCPUs, summing to 49 s.", "r²SCAN relaxation (8 atoms, 300 k-points, 6 steps): 8 s on 16 vCPUs (Intel Xeon).", "r²SCAN single point with band energies (8 atoms, 360 k-points, bands at 305 k-points): 13 s on 16 vCPUs (Intel Xeon).", "Together these used 30 vCPU-minutes."]}}